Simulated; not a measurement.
{"formula": "BaZrO3", "space_group": "Pm-3m", "property": "the cohesive energy", "method": {"name": "diffusion Monte Carlo on cohesion, starting from the crystal as relaxed in r²SCAN", "program": "QMCPACK 4.4.0; Quantum ESPRESSO 7.5", "as_run": ["QMCPACK calculated the energy by diffusion Monte Carlo, with the nodes of LDA's orbitals, for the structure that r²SCAN relaxed, and moved no atom."], "by_quantity": ["cohesive energy: diffusion Monte Carlo"], "in_general": "Fixed-node diffusion Monte Carlo on LDA's orbitals with ccECP pseudopotentials, extrapolated from two supercells and two time steps, without vibrations or spin–orbit coupling. In our tests this set-up missed twelve simple crystals' measurements without zero-point energy (Goldzak et al., 2022) by 0.05 eV per atom on average and 0.12 at most. r²SCAN's average was 0.06. This set-up missed some compounds of Ti or later groups' metals by up to 0.8. Quantum ESPRESSO gives the crystal's orbitals and size corrections, and QMCPACK its energy. The free atoms are QMCPACK's on PySCF's orbitals, or PySCF's alone for H, Li, Be, Na and Mg. Our own scripts extrapolate the energies.", "caveats": ["The error is that of the walks' statistics and of the extrapolation from two supercells to an endless crystal, with an allowance for the fixed nodes and the pseudopotentials. That allowance, 0.06 eV per atom, mostly cancels between two forms of one formula. But a run scatters by about 0.02, or about its statistical error where that is larger, and such scatter doesn't cancel."]}, "notes": ["QMCPACK calculated the energy by diffusion Monte Carlo, with the nodes of LDA's orbitals, for the structure that r²SCAN relaxed, and moved no atom.", "The error is that of the walks' statistics and of the extrapolation from two supercells to an endless crystal, with an allowance for the fixed nodes and the pseudopotentials. That allowance, 0.06 eV per atom, mostly cancels between two forms of one formula. But a run scatters by about 0.02, or about its statistical error where that is larger, and such scatter doesn't cancel. The statistical error is a chosen aim, which longer walks would lower."], "values": {"cohesive_energy_by_diffusion_Monte_Carlo_in_eV_per_atom": 6.89, "correction_by_diffusion_Monte_Carlo_to_the_cohesive_energy_in_eV_per_atom": 0.04}, "structure": {"cell": {"a": 4.205}, "sites": [["Ba", "1a", 0, 0, 0], ["Zr", "1b", 0.5, 0.5, 0.5], ["O", "3c", 0, 0.5, 0.5]], "relaxed_in": "r²SCAN", "starting_structure": "a measured one from the Crystallography Open Database"}, "notes_on_the_results": {"notes": ["Cohesive energy by diffusion Monte Carlo: 6.89 ± 0.10 eV per atom, from free atoms with the same pseudopotentials, without zero-point motion.", "r²SCAN itself gives 6.85 eV per atom, so the correction by diffusion Monte Carlo is 0.04 ± 0.10.", "The walks were in supercells of 10 and 30 atoms at a time step of 0.025 Ha⁻¹, and in the smaller at 0.05 too. Their cohesive energies were first corrected in LDA, by −0.072 and −0.038 eV per atom for their k-points, and by −0.781 and −0.260 for their size, after Kwee, Zhang and Krakauer (2008). The extrapolation to an endless crystal then changes the larger's by +0.054, and that to no time step by −0.077. The walks' statistics alone give an error of 0.053."], "on_the_method": {"uncertainty_of_the_calculation": {"cohesive energy": "0.1 eV per atom"}}}, "run_times": {"this_calculation": ["Quantum ESPRESSO, LDA ground states without and with the KZK finite-size correction (5 atoms, 6×6×6 k-mesh, 420 Ry cutoff): 79 s on 16 vCPUs (AMD EPYC)."]}}